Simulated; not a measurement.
{"formula": "C22H34CoN2O20Zn", "space_group": "P-1", "property": "magnetic ground state among collinear orders", "method": {"name": "r²SCAN+U+rVV10 (U = 2.3 eV on Co)", "program": "dft", "known_error": "On oxides and halides with a U in our tests, it told rightly whether a magnet has a net moment or is an antiferromagnet in 158 of 184, missed measured ordered moments by 0.3 μB on average, and gave an order to 10 of 11 that really have none. Its competing phases and elements may have used any of our builds. Put on one zero, their energies agreed within 0.13 meV per atom in nine of ten, but about one magnetic run in fifty ended in another state."}, "notes": ["The moments are spins alone, and a site's is that within a sphere whose radius is about 0.4 of its atom's shortest bond.", "In our tests on oxides, the gap in r²SCAN with a U missed measured ones by 0.5 eV on average, and was about as often too wide as too narrow."], "caution": "Some of these results are doubtful; see the notes after them.", "values": {"magnetic_order": "ferromagnetic", "kind_of_order_is_decided_in_this_method": false, "net_moment_μB_per_formula_unit": 3.0, "magnetisation_T": 0.05, "site_moments_μB": {"Co": 2.61}}, "structure": {"cell": {"a": 7.009, "b": 10.473, "c": 10.41, "alpha": 111.1, "beta": 90.11, "gamma": 102.24}, "sites": [["N", "2i", 0.0189, 0.0188, 0.6435], ["H", "2i", 0.0404, 1.0059, 0.2745], ["H", "2i", 0.0883, 0.1899, 0.4916], ["H", "2i", 0.0857, 0.3238, 0.8329], ["H", "2i", 0.1346, 0.8215, 0.3277], ["H", "2i", 0.156, 0.0893, 0.6787], ["H", "2i", 0.1583, 0.85, 0.5763], ["H", "2i", 0.1632, 0.8074, 0.7957], ["H", "2i", 0.2633, 0.9942, 0.4335], ["H", "2i", 0.2635, 0.4049, 0.3325], ["H", "2i", 0.2676, 0.146, 0.1817], ["H", "2i", 0.2895, 0.9653, 0.8325], ["H", "2i", 0.3189, 0.398, 0.4757], ["H", "2i", 0.3255, -0.0036, 0.1524], ["H", "2i", 0.33, 0.7644, 0.9448], ["H", "2i", 0.4095, 0.5604, 0.2243], ["H", "2i", 0.4377, 0.2701, 0.5904], ["H", "2i", 0.4281, 0.6317, 0.4734], ["Zn", "1a", 0, 0, 0], ["Co", "1g", 0, 0.5, 0.5], ["C", "2i", 0.05, 0.8885, 0.5341], ["C", "2i", 0.1215, 0.919, 0.4091], ["C", "2i", 0.1201, 0.5301, 0.7358], ["C", "2i", 0.1664, 0.423, 0.9066], ["C", "2i", 0.1977, 0.5426, 0.8736], ["C", "2i", 0.207, 0.2975, 0.064], ["C", "2i", 0.2392, 0.4292, 0.0335], ["C", "2i", 0.3019, 0.6705, 0.9694], ["C", "2i", 0.346, 0.5566, 0.1278], ["C", "2i", 0.3771, 0.6779, 0.0966], ["C", "2i", 0.4937, 0.1867, 0.8082], ["O", "2i", 0.0239, 0.4125, 0.6524], ["O", "2i", 0.1095, 0.1863, 0.9725], ["O", "2i", 0.1505, 0.6359, 0.6993], ["O", "2i", 0.161, 0.9074, 0.8389], ["O", "2i", 0.216, 0.0441, 0.1622], ["O", "2i", 0.2599, 0.4541, 0.4338], ["O", "2i", 0.2807, 0.304, 0.1778], ["O", "2i", 0.3893, 0.1895, 0.7105], ["O", "2i", 0.4499, 0.2974, 0.5095], ["O", "2i", 0.4913, 0.0773, 0.8337]], "relaxed_in": "r²SCAN+U+rVV10 (U = 2.3 eV on Co)", "starting_structure": "a measured one from the Crystallography Open Database"}, "ground_state": {"method": "r²SCAN+U+rVV10", "program": "dft", "energy_above_hull_meV_per_atom": 106}, "notes_on_the_results": {"notes": ["Its volume ends 5% smaller than in the measured structure from which it began. The calculation leaves out thermal and zero-point expansion.", "The magnetic order is undecided, since the lowest states are too close to rank with confidence. One of them has opposed spins and no net moment, and the values are for another. The spins lie 7.0 Å or more apart and hardly couple, so they would be paramagnetic at all but the lowest temperatures.", "This is the lowest state found from nine collinear starts. With the full k-points, and relaxed only where that promised a gain, the best other state, in which the share of Co–Co pairs that are opposed is all at 7.01 Å, none at 10.41 Å and all at 10.47 Å, lies within 0.1 meV per Co of it.", "The electrons with a U may settle in several states, and this is the lowest that a search found in this cell."]}}